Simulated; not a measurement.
{"series": "Impurities in place of the oxide's cation in the middle of the oxide, in a stack of amorphous SiO₂ between Ru(0001) electrodes with 1.1 more O per nm², by the element", "what_changes": "the element", "about": "These values are gathered from the members' own records, and the series may have further members that aren't given here. A pair of members is compared in the methods that have both. The methods disagree on it if two put it in opposite orders, each by more than any stated margin, and it's otherwise too close to tell if one is within that margin. Signs are counted likewise. A percentage is null where the mean size is within the margin. Agreement between methods doesn't show that they're right.", "quantities": [{"quantity": "the formation energy at the electrode's Fermi level, with atoms from their elements, in eV", "methods_and_checks": ["Plane-wave PAW DFT, with waves that fade out about a cutoff of 510 eV and end at 561, a shifted 2×2×1 k-mesh and 0.2 eV of Gaussian smearing, extrapolated to none. The meta-GGA r²SCAN relaxed all the atoms, and so did the screened hybrid HSE06 for a defect that was put over 3.5 Å into the oxide. The other values, with the meta-GGA LAK's and the GGA PBEsol's, are single points on r²SCAN's structures. Each functional's last run had a search for lower electronic states, and a free spin unless a note says otherwise. A hybrid gives the oxide the widest gap of these, and is the least suited to the metal. Against 10 measured barriers for electrons, in stacks with stoichiometric interfaces, HSE06 was 1.34 eV off on average (42% of their size), mostly too low. That failed our check, as it did no better between like cases than predicting no change. Against 8 measured barriers for electrons, in stacks with oxidised interfaces, HSE06 was 0.80 eV off on average (25% of their size), mostly too low. That failed our check, as it did no better between like cases than predicting no change. A defect's shift of the barrier had the measured sign in 9 of 9 cases in HSE06, as a median over sites, though 7 of those medians were under 0.1 eV. No formation energy or size of a shift was checked. The cell is neutral, so any charge on the defect comes from the electrodes, whose Fermi level sets it. Every value is for this cell's 10.5 × 10¹³ defects per cm², with no correction to a lone defect. Inside the oxide that density favours smaller charges, lowers a positive defect's levels and raises a negative one's. No value has vibrations or temperature. The site lies 10.3 Å from the electrode's outer plane at interface 1, in the amorphous SiO₂, where Si145 had four O."], "members": [{"member": "Al", "note": "Its charge state is −1 in HSE06, LAK and r²SCAN. By a continuum model that is good to about a factor of two, with a charge of −1 its periodic copies raise the formation energy by roughly 0.5 eV, against a lone defect's between the same electrodes. With a free spin HSE06 makes a false magnet of this electrode (0.32 μB on its average atom), which its values here include. In HSE06 the spins of far atoms differ from the clean stack's, which adds noise to that energy.", "HSE06": 1.33, "LAK": 0.91, "r²SCAN": 1.12}, {"member": "La", "note": "Its charge state is −1 in HSE06, LAK and r²SCAN. By a continuum model that is good to about a factor of two, with a charge of −1 its periodic copies raise the formation energy by roughly 0.5 eV, against a lone defect's between the same electrodes. With a free spin HSE06 makes a false magnet of this electrode (0.32 μB on its average atom), which its values here include. In HSE06 the spins of far atoms differ from the clean stack's, which adds noise to that energy.", "HSE06": 2.06, "LAK": 1.36, "r²SCAN": 1.62}], "agreement": {"margin": 0.05, "all methods": {"on_each_member's_sign": {"agree": 2, "disagree": 0}, "on_each_pair's_order": {"agree": 1, "disagree": 0}}, "LAK against HSE06": {"on_each_member's_sign": {"agree": 2, "disagree": 0}, "on_each_pair's_order": {"agree": 1, "disagree": 0}, "mean_difference": -0.56, "mean_absolute_difference_as_percent_of_the_mean_size": 33.0, "mean_absolute_difference_in_changes_between_members_as_percent_of_their_mean_size": 38.4}, "r²SCAN against HSE06": {"on_each_member's_sign": {"agree": 2, "disagree": 0}, "on_each_pair's_order": {"agree": 1, "disagree": 0}, "mean_difference": -0.325, "mean_absolute_difference_as_percent_of_the_mean_size": 19.2, "mean_absolute_difference_in_changes_between_members_as_percent_of_their_mean_size": 31.5}}}]}